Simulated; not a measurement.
{"formula": "Ir7Si", "space_group": "Fm-3m", "property": "Raman spectrum", "method": {"name": "harmonic modes at Γ, from force constants by perturbation theory in r²SCAN", "program": "The DFT code, with our own scripts for the modes and their symmetries", "known_error": "In our tests on 8 metals, half of 23 measured Raman lines were met within 2.1%, but three were 13 to 15% off; none of those crystals had an imaginary mode at Γ."}, "notes": ["The k-points can move a metal's low modes far: in our tests a denser mesh raised one by half in one metal, and made a large imaginary one real in another.", "The values leave out spin–orbit coupling."], "caution": "Some of these results are doubtful; see the notes after them.", "structure": {"cell": {"a": 7.65}, "sites": [["Ir", "4a", 0, 0, 0], ["Ir", "24d", 0, 0.25, 0.25], ["Si", "4b", 0.5, 0.5, 0.5]], "relaxed_in": "r²SCAN", "starting_structure": "a calculated one from the Alexandria database"}, "values": {"lines_allowed_by_symmetry": 0, "strongest_line_cm-1": null, "strongest_line_percent_of_area": null, "strongest_line_efficiency_1e-9_per_cm_per_sr": null, "total_efficiency_1e-9_per_cm_per_sr": null, "lines": [], "optical_modes_by_where_symmetry_allows_them": {"infrared": "4T1u", "neither Raman nor infrared": "A2u + Eu + 2T2u"}}, "ground_state": {"method": "r²SCAN", "program": "dft", "energy_above_hull_meV_per_atom": 109, "magnetic_order": "none"}, "notes_on_the_results": {"notes": ["There is no first-order Raman line. Weaker scattering by pairs of phonons isn't calculated.", "No strongest line or area counts as a value, since the structure is unstable as calculated.", "An imaginary frequency means that in r²SCAN the crystal would distort along that vibration. Moving the atoms along the vibration at 56i cm⁻¹ would lower the space group to I-42m, R32 or Imm2, or further, depending on how its components are combined.", "An imaginary mode, T2u at 56i cm⁻¹, isn't Raman-active, and so isn't among the lines.", "Its harmonic spectrum, by frozen waves, has a mode of 61i cm⁻¹ at Γ, so the crystal may distort at 0 K, and all of this is for the undistorted structure."]}, "run_times": {"this_property": ["r²SCAN DFPT Γ-point phonons with their ground state (8 atoms, 9×9×9 k-mesh): 8.9 min on 16 vCPUs (Intel Xeon)."]}}